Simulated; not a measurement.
{"formula": "CoNi4Ir2", "space_group": "C2/m", "property": "Mössbauer parameters", "of": {"nucleus": "193Ir"}, "method": {"name": "r²SCAN", "program": "dft", "known_error": "These runs use the DFT code's usual PAW data, as the ground state did."}, "notes": ["The hyperfine field rests on the calculated magnetic order, leaves out its orbital and dipolar parts, which can be as large, and isn't given as a value. It has hardly been tested at this nucleus, and may be several times off.", "Spin–orbit coupling is left out, which can move the gradients at and beside Ir. In our tests it moved some heavy elements' by next to nothing, and Bi's in Bi₂Se₃ by over half.", "The gradients are those of the magnetic state, whose order, uneven filling of the orbitals or slight distortion can give a site a gradient or an asymmetry that the structure's symmetry forbids.", "The remaining notes are on the crystal's structure and ground state.", "r²SCAN puts the magnetic metals Cr, Fe and Co too low in energy beside many of their compounds, so one that has been made can seem unstable, most of all where that element is among its competing phases.", "r²SCAN can give a metal moments that are too large, or that the real one lacks, and can choose the wrong order."], "structure": {"cell": {"a": 8.005, "b": 3.657, "c": 5.73, "beta": 98.87}, "sites": [["Co", "2a", 0, 0, 0], ["Ni", "4i", 0.141, 0, 0.43], ["Ni", "4i", 0.4306, 0, 0.2927], ["Ir", "4i", 0.2858, 0, 0.8476]], "relaxed_in": "r²SCAN", "starting_structure": "a calculated one from the Alexandria database"}, "values": {"sites": {"Ir": {"isomer_shift_mm_per_s": 0.68, "quadrupole_splitting_mm_per_s": 0.39, "Vzz_1e21_V_per_m2": 2.33, "asymmetry": 0.69, "Vzz_axis": "at 28° to its shortest bond (to Ni)", "contact_hyperfine_field_T": null}}}, "ground_state": {"method": "r²SCAN", "program": "dft", "energy_above_hull_meV_per_atom": 33, "magnetic_order": "ferromagnetic"}, "notes_on_the_results": {"notes": ["The parameters are for atoms at rest. Velocities are for the γ ray of 73 keV. The splitting has the sign of eQVzz, for the ground level's tabulated quadrupole moment Q of +751 mb (Stone, IAEA, INDC(NDS)-0833, 2021).", "At Ir the calculation gives a contact hyperfine field of −77.6 T, counted as positive along the crystal's net spin moment.", "By Löwdin's projections in the DFT code, Ir's d orbitals hold 8.06 electrons, and dxy + dx²−y² − (dxz + dyz)/2 − dz² is −0.07, with z along the axis of Vzz. These counts move charge from anions to cations, so they compare only between sites with like neighbours, and to about 0.03 electron. A positive imbalance makes Vzz more positive, but uneven p orbitals, which aren't counted, often outweigh it.", "The isomer shift is against Ir metal, from the density at the nucleus by a straight line that is fitted to the measured shifts of 7 sites. So few sites make the known error itself unsure, and five of them are complex ions, which we calculated in salts of our own choice."]}, "run_times": {"this_property": ["r²SCAN single point with electric field gradients (7 atoms, 5,082 k-points, spin-polarised): 2.0 min on 16 vCPUs (Intel Xeon).", "r²SCAN single point with electric field gradients on a coarser k-mesh as a check (7 atoms, 2,400 k-points, spin-polarised): 2.4 min on 16 vCPUs (Intel Xeon).", "r²SCAN single point (7 atoms, 1,296 k-points, spin-polarised): 75 s on 16 vCPUs (AMD EPYC).", "Together these used 91 vCPU-minutes."]}}